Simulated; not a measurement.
{"formula": "Ag2GaBO4", "space_group": "I-4", "property": "point defect", "of": {"defect": "Si on B's site"}, "method": {"name": "HSE06 supercell at one k-point, with the atoms held where r²SCAN left them after a search in PBEsol, and corrected for its size", "program": "VASP 6.6.1, with our DFT code for the band gap and the permittivities, and pydefect 0.10.1 for the correction", "known_error": "Twenty donors' levels were 0.13 eV from measured ones on average, but the eight deeper than 0.1 eV were 0.3 off and the worst 1.2."}, "notes": ["Charges from +1 to −1 were calculated, in a supercell of 64 atoms whose images lie 9.8 Å apart. There, at one mean-value k-point, away from Γ, VASP relaxed ten defect structures with PBEsol, and then, with r²SCAN, the best at each charge that the defect held. A relaxation stops, often at its first step in the second functional, once it is predicted to gain under 4 meV more in the first or 8 meV in the second, and that gain is counted. One that runs out of steps may have up to 50 meV left. The size correction (after Kumagai and Oba) uses a static permittivity of 10.7 to 11.7 by axis.", "Only the nearest neighbours are listed, so longer bonds may be left out.", "A shallow level's depth isn't the hybrid's own, since the model takes its mass and permittivity from the study in r²SCAN.", "The remaining notes are on the crystal's structure and ground state.", "r²SCAN puts Cu's and Ag's filled d levels too high, so such a compound's gap is typically 0.8 to 1.5 eV too narrow, and can close."], "caution": "Some of these results are doubtful; see the notes after them.", "values": {"host_band_gap_eV": 2.07, "stable_charges": [1, 0], "further_charges_may_be_stable": true, "transition_levels": [{"charges": "+1/0", "above_valence_band_eV": 2.04, "below_conduction_band_eV": 0.04, "kind": "shallow donor"}]}, "structure": {"cell": {"a": 4.894, "c": 7.507}, "sites": [["Ag", "2a", 0, 0, 0], ["Ag", "2c", 0, 0.5, 0.25], ["Ga", "2b", 0, 0, 0.5], ["B", "2d", 0, 0.5, 0.75], ["O", "8g", 0.1277, 0.2842, 0.6385]], "relaxed_in": "r²SCAN", "starting_structure": "a calculated one from the Alexandria database"}, "ground_state": {"method": "r²SCAN", "program": "our DFT code", "energy_above_hull_meV_per_atom": 77, "magnetic_order": "none"}, "notes_on_the_results": {"notes": ["VASP then ran HSE06 on two of the defect's structures and on the perfect cell, with the atoms held. Those are the states that were stable in r²SCAN or might become so, and the hybrid hasn't tested any other charge. The valence-band top is the perfect cell's highest level, moved by r²SCAN's step from its k-point to the true top, and the gap of 2.1 eV is HSE06's by our DFT code.", "As the Fermi level rises through the gap, the defect's charge goes from +1 to 0. (+1/0) is shallow: no deeper state of its electron was found, and a hydrogen-like model with a calculated band mass of 0.32 free-electron masses binds it by roughly 0.036 eV. No negative state was found to be stable in the gap.", "Counting from the valence-band top, the study from r²SCAN's energies, in the same gap, has (+1/0) shallow, about 0.036 eV from the conduction-band bottom by a hydrogen-like model.", "At a charge of +1, it has 4 O at 1.63 Å, where B had 4 O at 1.49 Å.", "In HSE06 some of the charge is in a band at a charge of 0, so that state is left out.", "At a charge of −1 the extra electrons spread widely from each of the search's usual starting structures that settled in PBEsol, whose conduction band lies too low. So four distorted starting structures were relaxed again at a k-point where that band lies 0.88 eV higher. None gave a settled structure with those electrons localised in the gap. A DX centre isn't ruled out.", "These further numbers aren't settled. A state at a charge of 0 isn't counted, since some of the charge is in a band. If it is counted, then by HSE06's own states, at +1 and 0, (+1/0) lies 0.52 eV inside the conduction band. The energy of so spread an electron depends on the cell. At its one k-point, the perfect crystal's lowest empty level lies 0.88 eV above the conduction-band bottom, and the electron gains up to 0.18 eV by exchange with itself."]}, "run_times": {"this_property": ["Our DFT code, r²SCAN single point (8 atoms, 5×5×5 k-mesh): 5 s on 4 vCPUs (Intel Xeon 6975P-C).", "Our DFT code, HSE06 single point with band energies (8 atoms, 6×6×6 k-mesh, bands at 2 k-points): 30 s on 16 vCPUs (AMD EPYC).", "Our DFT code, r²SCAN single point with band energies (8 atoms, 6×6×6 k-mesh, bands at 4 k-points): 11 s on 4 vCPUs (Intel Xeon Platinum 8175M).", "Our DFT code, r²SCAN DFPT Γ-point phonons, permittivity and Born charges with their ground state (8 atoms, 245 k-points, further k-points of its own for the field's response): 1.9 min on 4 vCPUs (Intel Xeon 6975P-C).", "pydefect, finite-size charge corrections, 10 runs: 2 to 3 s each on 4 vCPUs (AMD EPYC), summing to 26 s.", "Its runs, timed or not, include those on the perfect crystal, and the semilocal search for the defect's structures."]}}